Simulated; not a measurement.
{"formula": "CsTlSb", "space_group": "P-1", "property": "electric field gradients and quadrupole couplings", "method": {"name": "r²SCAN+rVV10", "program": "dft", "known_error": "In our tests on 74 crystals, 83 quadrupole couplings of various elements lay typically 10% from the measured ones, and within 25% four times in five, though small ones can be far off."}, "notes": ["The gradients are for atoms at rest. Vzz is the tensor's principal value of largest size. A coupling is the size of eQVzz/h, for the isotope's tabulated quadrupole moment Q (Stone, IAEA, INDC(NDS)-0833, 2021).", "Spin–orbit coupling is left out, which can move the gradients at and beside Tl and Sb. In our tests it moved some heavy elements' by next to nothing, and Bi's in Bi₂Se₃ by over half.", "We haven't compared a gradient at Tl with measurement, so the known error doesn't cover it."], "caution": "Some of these results are doubtful; see the notes after them.", "structure": {"cell": {"a": 4.803, "b": 7.787, "c": 7.754, "alpha": 115.16, "beta": 107.07, "gamma": 92.05}, "sites": [["Cs", "2i", 0.1565, 0.1276, 0.3166], ["Tl", "2i", 0.1307, 0.5845, 0.2614], ["Sb", "2i", 0.4803, 0.6909, 0.0205]], "relaxed_in": "r²SCAN+rVV10", "starting_structure": "a calculated one from the Alexandria database"}, "values": {"sites": {"Cs": {"Vzz_1e21_V_per_m2": -3.96, "asymmetry": 0.87, "isotope": "133Cs", "quadrupole_coupling_size_MHz": 0.328, "highest_NQR_line_MHz": 0.065}, "Tl": {"Vzz_1e21_V_per_m2": 16.8, "asymmetry": 0.81}, "Sb": {"Vzz_1e21_V_per_m2": 29.0, "asymmetry": 0.64, "Vzz_axis": "towards a neighbouring Sb", "isotope": "121Sb", "quadrupole_coupling_size_MHz": 381, "highest_NQR_line_MHz": 107}}}, "ground_state": {"method": "r²SCAN+rVV10", "program": "dft", "energy_above_hull_meV_per_atom": 34, "magnetic_order": "none"}, "notes_on_the_results": {"notes": ["By Löwdin's projections, Sb's p orbital along the axis of Vzz holds 0.94 electrons, and the two across it 1.24 each on average. These counts move charge from anions to cations, so they compare only between sites with like neighbours, and to about 0.03 electron. In our tests such counts followed large changes of a gradient, but not always those of about 10%.", "At Cs and Tl, a coarser mesh of k-points may change the gradient by up to a quarter, or by 0.04 × 10²¹ V/m² where it is small.", "Where the asymmetry is near 1, Vzz's sign and axis say little.", "The remaining notes are on the crystal's structure and ground state.", "The crystal lies 34 meV per atom above another structure of this formula, one built by analogy with a form of RbTlSb, in space group C2/m.", "The ground state's bands, in r²SCAN+rVV10, touch or overlap only slightly, and that functional can close a real gap."]}, "run_times": {"this_property": ["r²SCAN+rVV10 single point with electric field gradients, 2 runs (6 atoms): 28 s (832 k-points) and 57 s (1,782 k-points) on 16 vCPUs (Intel Xeon).", "r²SCAN+rVV10 single point (6 atoms, 432 k-points): 24 s on 16 vCPUs (Intel Xeon).", "Together these used 29 vCPU-minutes."]}}